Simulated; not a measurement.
{"property": "energy of a planar fault", "host": "InAs", "host_structure": "zinc-blende", "fault": "intrinsic stacking fault on (1 1 1)", "condition": "−2% of biaxial strain", "series": ["The intrinsic stacking fault on (1 1 1) in zinc-blende InAs, by biaxial strain"], "definition": "The energy is the excess over the perfect crystal, for each unit of the fault's area. The strain lies in the fault's plane, and the crystal is free along the normal.", "method": "r²SCAN, with plane waves and PAW, in a periodic cell of 28 atoms with no vacuum, and one fault in its 50 Å. The stacking defines the structure, so none was searched for. The atoms and the cell relaxed along the normal, keeping the threefold symmetry. The plane waves faded out smoothly about a cutoff of 390 eV, with Gaussian smearing of 0.01 eV, and energies are taken to zero width. It was relaxed on 6×6×1 k-points, and its energy is on 11×11×1. The DFT code's search for lower electronic states ran on each final structure, and included magnetic ones. HSE06, PBEsol and LDA repeated it as single points on r²SCAN's structures, at 300, 300 and 300 eV. The structures were scaled by 0.996 for PBEsol and 0.986 for LDA, which brings the pure host to that functional's own volume. HSE06 took the coarser mesh, and its energies add r²SCAN's change from that to the finer one. TASK gave band edges alone. There is no spin–orbit coupling, and no vibration or temperature. Neighbours are listed out to 3.23 Å, or to 1.22 times the nearest one's distance if that is more.", "known_errors": "Against measured intrinsic, I2 and single Shockley faults in 20 semiconductors, the median error was 10% (6 mJ/m²) in r²SCAN, 11% in HSE06, 18% in PBEsol and 29% in LDA. r²SCAN missed by a factor of 1.7 to 4.6 in ZnO, where it was low, and in GaN, InN, BeO, ZnS and ZnSe, where it was high. Other stackings' energies weren't checked. Cells half as long again moved 14 faults' energies by 1.2 mJ/m² (0.5%) on average, and at most by 9 (2.5%). The effect of strain or of carriers hasn't been checked against measurements.", "fault_energy_mJ_per_m2": {"r2SCAN": 23.2, "HSE06": 21.2, "PBEsol": 25.5, "LDA": 27.8}, "agreement": "The methods agree on the sign. They span 6.6, or 27% of their mean size.", "band_edges": {"about": "These are one-electron levels of the repeated cell, with no exciton. Each shift is from the perfect crystal's edge, aligned by the atoms' potentials midway between faults, and a narrowing over the gap means that the bands overlap. r²SCAN looked for the edges at the crystal's valleys and along lines of the plane's zone, and the other functionals took its best k-points, which are in the cell's first two reciprocal vectors. A share is a level's within 4 Å of a fault's middle, where 14% of the atoms lie. A level that the fault binds weakly or repels depends on the faults' spacing, and on the field that their steps of potential leave between them. A shift away from the gap comes from the repetition, and a lone fault has none. Against 12 measured falls of an exciton's energy at stacking faults, HSE06's narrowing had a median error of 23% (0.03 eV). It was within 15% for six of seven faults in 4H-SiC and 78% too large for the (4,1) fault, and 31 to 52% too small in GaN, ZnO and GaAs. Other boundaries' levels weren't checked. Cells half as long again moved five narrowings by 0.02 eV (14%) on average, and more than doubled 3C-SiC's, which is polar.", "HSE06": {"perfect_gap_eV": 0.422, "narrowing_eV": -0.002, "last_filled_level": {"shift_eV": 0.008, "share_near_a_fault": 0.24, "k_in_the_plane": [0.0, 0.0]}, "first_empty_level": {"shift_eV": 0.01, "share_near_a_fault": 0.13, "k_in_the_plane": [0.0, 0.0]}}, "r2SCAN": {"perfect_gap_eV": 0.147, "narrowing_eV": -0.003, "last_filled_level": {"shift_eV": 0.008, "share_near_a_fault": 0.24, "k_in_the_plane": [0.0, 0.0]}, "first_empty_level": {"shift_eV": 0.011, "share_near_a_fault": 0.13, "k_in_the_plane": [0.0, 0.0]}}, "TASK": {"perfect_gap_eV": 0.743, "narrowing_eV": -0.004, "last_filled_level": {"shift_eV": 0.006, "share_near_a_fault": 0.22, "k_in_the_plane": [0.0, 0.0]}, "first_empty_level": {"shift_eV": 0.011, "share_near_a_fault": 0.13, "k_in_the_plane": [0.0, 0.0]}}, "agreement_on_the_narrowing": "Every method is within 0.01 of zero."}, "rise_in_an_electron's_potential_energy_across_the_fault_towards_the_cation_face_eV": {"r2SCAN": 0.013, "HSE06": 0.017, "PBEsol": 0.007, "LDA": 0.004}, "at_the_fault_r2SCAN": {"energy_for_each_cell_of_the_plane_meV": 22.4, "area_of_that_cell_ang2": 15.52, "on_the_coarser_mesh_mJ_per_m2": 21.8, "expansion_along_the_normal_ang": 0.01, "layers_by_cubic_or_hexagonal_stacking": "cccccchhcccccc", "nearest_inequivalent_atoms": [{"element": "As", "height_ang": -4.04, "stacking": "cubic", "neighbours_ang": "3 In at 2.616, 1 In at 2.638", "bader_charge_e": -0.85}, {"element": "In", "height_ang": -3.11, "stacking": "hexagonal", "neighbours_ang": "3 As at 2.616, 1 As at 2.646", "bader_charge_e": 0.85}, {"element": "As", "height_ang": -0.47, "stacking": "hexagonal", "neighbours_ang": "3 In at 2.616, 1 In at 2.646", "bader_charge_e": -0.86}, {"element": "In", "height_ang": 0.47, "stacking": "hexagonal", "neighbours_ang": "3 As at 2.616, 1 As at 2.645", "bader_charge_e": 0.86}, {"element": "As", "height_ang": 3.11, "stacking": "hexagonal", "neighbours_ang": "3 In at 2.615, 1 In at 2.645", "bader_charge_e": -0.85}, {"element": "In", "height_ang": 4.04, "stacking": "cubic", "neighbours_ang": "3 As at 2.615, 1 As at 2.638", "bader_charge_e": 0.85}]}, "perfect_crystal_r2SCAN": {"space_group": "F-43m (216)", "unstrained_cell_to_which_the_indices_refer": {"a_ang": 6.109, "b_ang": 6.109, "c_ang": 6.109, "alpha": 90.0, "beta": 90.0, "gamma": 90.0}, "bulk_modulus_at_fixed_shape_and_sites_GPa": 57, "unstrained_gap_eV": 0.09, "stress_xx_yy_zz_GPa_tension_positive": [-2.6, -2.6, 0.0], "atoms": [{"element": "As", "neighbours_ang": "3 In at 2.615, 1 In at 2.639", "bader_charge_e": -0.85}, {"element": "In", "neighbours_ang": "3 As at 2.615, 1 As at 2.639", "bader_charge_e": 0.85}]}, "structure_r2SCAN": {"space_group": "P3m1 (156)", "cell_ang": [[4.233, 0.0, 0.0], [2.117, 3.666, 0.0], [0.0, 0.0, 49.985]], "atoms_ang": ["In 0.000 0.000 -0.006", "As 0.000 0.000 2.634", "In 4.233 2.444 3.564", "As 4.233 2.444 6.203", "In 2.117 1.222 7.133", "As 2.117 1.222 9.772", "In 0.000 0.000 10.702", "As 0.000 0.000 13.342", "In 4.233 2.444 14.272", "As 4.233 2.444 16.911", "In 2.117 1.222 17.841", "As 2.117 1.222 20.479", "In 0.000 0.000 21.412", "As 0.000 0.000 24.058", "In 2.117 1.222 24.990", "As 2.117 1.222 27.635", "In 0.000 0.000 28.565", "As 0.000 0.000 31.203", "In 4.233 2.444 32.133", "As 4.233 2.444 34.772", "In 2.117 1.222 35.702", "As 2.117 1.222 38.342", "In 0.000 0.000 39.272", "As 0.000 0.000 41.911", "In 4.233 2.444 42.841", "As 4.233 2.444 45.480", "In 2.117 1.222 46.410", "As 2.117 1.222 49.050"]}, "run_times": ["r²SCAN relaxation of the perfect crystal, in the DFT code (2 atoms): 10 s on 8 vCPUs (AMD EPYC).", "r²SCAN relaxation of a fault, with single points of it and of the perfect crystal, in the DFT code (28 atoms): 195 s on 16 vCPUs (AMD EPYC).", "HSE06 single points on r²SCAN's structures, in the DFT code (28 atoms): 316 s on 16 vCPUs (AMD EPYC).", "PBEsol search for the perfect crystal's volume, in the DFT code (2 atoms): 4 s on 8 vCPUs (AMD EPYC).", "PBEsol single points on r²SCAN's structures, in the DFT code (28 atoms): 201 s on 16 vCPUs (Intel Xeon).", "LDA search for the perfect crystal's volume, in the DFT code (2 atoms): 4 s on 8 vCPUs (AMD EPYC).", "LDA single points on r²SCAN's structures, in the DFT code (28 atoms): 162 s on 16 vCPUs (Intel Xeon).", "TASK single points on r²SCAN's structures, in the DFT code (28 atoms): 1,870 s on 16 vCPUs (Intel Xeon)."]}